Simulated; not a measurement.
{"formula": "CsLiCeS3", "space_group": "P2_1/m", "property": "band gap", "method": {"name": "HSE06, without phonons or spin–orbit coupling, but for the values that name the coupling", "program": "dft", "known_error": "In our three tests on gaps that end in an empty f level, HSE06 without spin–orbit coupling lay 0 to 1.1 eV above the measured optical gap."}, "notes": ["Coordinates of k are in the reciprocal axes of the conventional cell.", "The remaining notes are on the crystal's structure and ground state.", "r²SCAN leaves the 4f electron of trivalent Ce at the Fermi level, which can make an insulator a metal. A partly filled 4f shell has several states in r²SCAN, and a calculation can end in one that is up to 0.1 eV per atom above the lowest."], "caution": "The crystal's structure or ground state is in some doubt; see the notes after the results.", "values": {"band_gap_eV": 2.22, "gap_type": "indirect", "valence_top_at": "Γ", "conduction_bottom_at": "zone-boundary point k = (0.5, 0.5, −0.5)", "least_direct_gap_eV": 2.33, "least_direct_gap_at": "Γ", "band_gap_with_spin_orbit_eV": 2.14}, "structure": {"cell": {"a": 9.105, "b": 4.166, "c": 9.547, "beta": 109.12}, "sites": [["Cs", "2e", 0.2165, 0.25, 0.2613], ["Li", "2e", 0.0783, 0.25, 0.5965], ["Ce", "2e", 0.6818, 0.25, 0.1543], ["S", "2e", 0.133, 0.25, 0.8648], ["S", "2e", 0.5233, 0.25, 0.8512], ["S", "2e", 0.8067, 0.25, 0.4445]], "relaxed_in": "r²SCAN+rVV10", "starting_structure": "a calculated one from the Alexandria database"}, "ground_state": {"method": "r²SCAN+rVV10", "program": "dft", "energy_above_hull_meV_per_atom": 18, "band_gap_eV": 1.29, "magnetic_order": "none"}, "notes_on_the_results": {"notes": ["The gap with spin–orbit coupling is HSE06's, less the 0.08 eV that the coupling takes from the gap in r²SCAN on this structure.", "The remaining notes are on the crystal's structure and ground state.", "Its Ce comes out tetravalent, with no moment, which is doubtful in a compound without N, O, F or Cl: in our tests Ce was trivalent in all 30 such compounds that had a gap and a measured structure, though most of their formulas ask for that. So the real crystal, if it exists, may have moments on Ce, and then a narrower gap or none, whatever the method's usual error."]}, "run_times": {"this_property": ["HSE06 single point with band energies (12 atoms, 48 k-points, bands at 4 k-points): 3.0 min on 16 vCPUs (AMD EPYC).", "r²SCAN single point, 2 runs (12 atoms): 11 s (32 k-points) and 13 s (120 k-points) on 4 vCPUs.", "r²SCAN single point with band energies (12 atoms, 32 k-points, bands at 84 k-points): 11 s on 16 vCPUs (Intel Xeon).", "r²SCAN single point with band energies (12 atoms, 32 k-points, bands at 5 k-points): 13 s on 4 vCPUs (Intel Xeon).", "r²SCAN+SOC single point with band energies (12 atoms, 32 k-points, with a search for the band edges over many further k-points): 8 s on 16 vCPUs (AMD EPYC).", "Together these used 55 vCPU-minutes.", "Of these, the runs added for a study of the band edges with spin–orbit coupling (methods run: r²SCAN, r²SCAN+SOC) used 7.5 vCPU-minutes.", "A calculation may also rest on runs that weren't added for it."]}}